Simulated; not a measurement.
{"formula": "Cs2SnVBr6", "space_group": "Fm-3m", "property": "relaxed structure and formation energy", "method": {"name": "r²SCAN+U+rVV10 (U = 1 eV on V)", "program": "dft", "known_error": "On oxides and halides with a U in our tests, it missed measured formation enthalpies by 0.03 eV per atom and volumes by 2% on average. Its competing phases and elements may have used any of our builds. Put on one zero, their energies agreed within 0.13 meV per atom in nine of ten, but about one magnetic run in fifty ended in another state."}, "notes": ["A learned potential took the relaxation's first steps, and DFT finished it. No distortion of lower symmetry was looked for, except any that an order of spins or orbitals brings, so the crystal may be unstable against one.", "The values with spin–orbit coupling rest on a further run, with no atom moved and the spins started along c. All the others leave it out.", "The hull is built from a list of measured and predicted phases of these elements, in the same method. Most of those were relaxed by a learned potential and then loosely by DFT, which in a few left the potential's cell as it was.", "The energies of the metals with a U, and of O₂, F₂ and Cl₂, each have a shift that is fitted to measured formation enthalpies.", "Our list of phases has no other structure of this formula, so none was compared.", "Its gap is called direct or indirect in the zone of the magnetic cell, which is twice as large as the crystal's primitive cell and folds its bands.", "In our tests on five chlorides and bromides, the gap in r²SCAN with a U was up to 1.5 eV too narrow.", "r²SCAN+U+rVV10 can choose the wrong magnetic order, or give one to a crystal that really has none."], "values": {"formation_energy_eV_per_atom": -1.45, "energy_above_hull_meV_per_atom": 37, "band_gap_eV": 2.5, "gap_is_direct": false, "least_direct_gap_eV": 2.54, "density_g_per_cm3": 4.46, "volume_Å3_per_atom": 34.08, "magnetic_order": "antiferromagnetic", "kind_of_order_is_decided_in_this_method": true, "net_moment_μB_per_formula_unit": 0.0, "formation_energy_with_spin_orbit_eV_per_atom": -1.444, "band_gap_with_spin_orbit_eV": 2.44, "dimensions_of_bonding": 3, "is_polar": false, "nearest_neighbours_Å": {"V–Br": 2.64, "Sn–Br": 2.9, "Cs–Br": 3.92}, "neighbours": {"Cs": "12 Br at 3.92 Å [CsBr₁₂ cuboctahedron]", "Sn": "6 Br at 2.90 Å [SnBr₆ octahedron]", "V": "6 Br at 2.64 Å [VBr₆ octahedron]", "Br": "1 V at 2.64 Å, 1 Sn at 2.90 Å (V–Br–Sn 180°) and 4 Cs at 3.92 Å"}, "lowest_mixture_of_other_formulas": [{"formula": "CsVBr3", "space_group": "P6_3/mmc", "share_of_atoms": 0.5, "formation_energy_eV_per_atom": -1.617, "structure_is_from": "the Materials Project"}, {"formula": "CsSn2Br5", "space_group": "I4/mcm", "share_of_atoms": 0.343, "formation_energy_eV_per_atom": -1.18, "structure_is_from": "the Materials Project"}, {"formula": "Cs4SnBr6", "space_group": "R-3c", "share_of_atoms": 0.157, "formation_energy_eV_per_atom": -1.741, "structure_is_by_analogy": true}], "energy_above_that_mixture_meV_per_atom": 37}, "structure": {"cell": {"a": 11.088}, "sites": [["Cs", "8c", 0.25, 0.25, 0.25], ["Sn", "4a", 0, 0, 0], ["V", "4b", 0.5, 0.5, 0.5], ["Br", "24e", 0.2615, 0, 0]], "relaxed_in": "r²SCAN+U+rVV10 (U = 1 eV on V)", "before_relaxation": {"source": "a calculated one from the Alexandria database", "space_group": "Fm-3m", "cell": {"a": 11.236}, "sites": [["Cs", "8c", 0.25, 0.25, 0.25], ["Sn", "4a", 0, 0, 0], ["V", "4b", 0.5, 0.5, 0.5], ["Br", "24e", 0.2632, 0, 0]]}}, "notes_on_the_results": {"notes": ["Through its 6 Br, Sn shares corners with 6 V. Through its 6 Br, V shares corners with 6 Sn. That count leaves out Cs.", "The formation energy is relative to bcc Cs, grey Sn, V's fitted energy and solid Br₂.", "Occupations of the d shells' natural orbitals, out of 1 for each spin, with U = 1 eV on V: V, majority 0.99 × 3, 0.17 × 2 and minority 0.13 × 2, 0.03 × 3."]}, "run_times": {"relaxation_and_ground_state": ["The learned potential PET-OMat, first guess at the structure, which DFT may not use (10 atoms): 9 s on 4 vCPUs (AMD EPYC).", "r²SCAN+U+rVV10 single point, 7 runs (spin-polarised): from 9 s (10 atoms, 32 k-points, light settings) to 35 s (20 atoms, 16 k-points, light settings) on 4 vCPUs (Intel Xeon), summing to 2.0 min.", "r²SCAN+U+rVV10 single point (20 atoms, 64 k-points, spin-polarised): 19 s on 16 vCPUs (Intel Xeon).", "r²SCAN+U+rVV10 relaxation (10 atoms, 3×3×3 k-mesh, spin-polarised, 4 steps): 17 s on 4 vCPUs (Intel Xeon).", "r²SCAN+U+rVV10 single point (10 atoms, 16 k-points, light settings): 21 s on 4 vCPUs (Intel Xeon).", "r²SCAN+U+rVV10 single point with band energies, 5 runs (20 atoms, spin-polarised): from 16 s (64 k-points, bands at 15 k-points) to 39 s (64 k-points, bands at 45 k-points) on 16 vCPUs (Intel Xeon), summing to 2.2 min.", "r²SCAN+U+rVV10+SOC single point with band energies (20 atoms, 16 k-points, bands at 8 k-points): 38 s on 16 vCPUs (Intel Xeon).", "Together these used 62 vCPU-minutes."]}}